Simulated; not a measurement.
{"formula": "V", "space_group": "Im-3m", "property": "the elastic constants, and the bulk, shear and Young's moduli", "method": {"name": "small strains, starting from the crystal as relaxed in BEEF-vdW", "program": "VASP 6.6.1", "run_in": "BEEF-vdW", "as_run": ["VASP strained the relaxed crystal, in BEEF-vdW."], "in_general": "The cell is strained slightly along each independent direction, its atoms are relaxed, and the elastic constants are read from the stresses, in the ground state's own method and magnetic order. The moduli are Hill's means for a dense polycrystal at 0 K. They say how a perfect crystal gives at first, and nothing of when it yields or breaks. Our DFT code, VASP or ABINIT gives the forces and stresses, and our own scripts fit the constants to them. Outside our DFT code they also relax the atoms, and they correct VASP's stress for its cutoff."}, "notes": ["VASP strained the relaxed crystal, in BEEF-vdW."], "structure": {"cell": {"a": 3}, "sites": [["V", "2a", 0, 0, 0]], "relaxed_in": "BEEF-vdW", "starting_structure": "a measured one from the Crystallography Open Database"}, "values": {"bulk_modulus_in_GPa": 183, "shear_modulus_in_GPa": 33, "Young's_modulus_in_GPa": 95}, "notes_on_the_results": {"notes": ["Elastic constants in GPa (atoms relaxed under strains of about 2%): C₁₁ = 264, C₁₂ = 142, C₄₄ = 21.7.", "A polycrystal, by Hill's mean: bulk modulus 183 GPa, shear modulus 33.4 GPa, Young's modulus 94.5 GPa, Poisson's ratio 0.41."]}, "run_times": {"this_calculation": ["The learned potential PET-OMat, finite-difference Hessian to precondition DFT's relaxation, 2 runs (1 atom): 1 s each on 4 vCPUs (AMD EPYC).", "VASP, BEEF-vdW relaxation in a fixed cell for the elastic constants, 2 runs (1 atom, 31×31×31 k-mesh, 1 step): 1.7 min each on 16 vCPUs (Intel Xeon).", "Together these used 54 vCPU-minutes."]}}